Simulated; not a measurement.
{"formula": "BaSnSi3O9", "space_group": "P-6c2", "property": "phonon spectrum", "method": {"name": "harmonic phonons by finite displacements in r²SCAN", "program": "The DFT code for the forces and phonopy 4.13 for the interpolation, with our own scripts for the force constants and sums", "known_error": "In our tests of r²SCAN on insulators without moments, the highest optical frequency at Γ, without any longitudinal shift, was typically 1.3% from the measured one (91 crystals) and the entropy at 298 K 1.2% (62), with nine in ten within about 6 and 4%, but one soft polar mode was 30% too low."}, "notes": ["The force constants are from frozen waves at 4 distinct wavevectors, on a superlattice that is at least 13 Å across.", "The LO–TO splitting is from Born charges and ε∞ found by perturbation theory with r²SCAN.", "The sums over the modes are given whether or not the crystal survives to each temperature, and leave out anharmonicity and thermal expansion.", "An instability between the calculated wavevectors could be missed, as could a weak one to a uniform strain.", "The Debye temperature is that of a Debye spectrum with the same mean frequency, and can lie far from the usual one, which rests on the sound waves.", "The dispersion's lines are in the reciprocal axes of the conventional cell, and run from Γ up to the wave that doubles the primitive cell. A point with * is interpolated, which is least sure for the lowest branches, and can make a real mode imaginary. At ζ = 0 the longitudinal modes have their shift for that direction.", "The values leave out spin–orbit coupling.", "The remaining notes are on the crystal's structure and ground state.", "The gap in r²SCAN is typically 20 to 30% too narrow, by our tests."], "values": {"has_imaginary_modes": false, "highest_frequency_cm-1": 1124, "optical_frequencies_at_gamma_cm-1": [63, 67, 76, 76, 112, 112, 118, 118, 138, 138, 150, 155, 155, 184, 185, 192, 192, 203, 203, 226, 226, 227, 227, 248, 249, 260, 263, 288, 288, 317, 321, 321, 334, 383, 383, 390, 390, 392, 396, 396, 397, 397, 425, 441, 441, 467, 467, 502, 502, 508, 526, 531, 531, 555, 565, 567, 577, 631, 635, 750, 750, 755, 755, 924, 924, 954, 954, 957, 957, 968, 972, 973, 995, 995, 1020, 1025, 1025, 1028, 1028, 1045, 1124], "frequencies_at_zone_boundary_cm-1": {"M": [34, 60, 65, 65, 74, 78, 91, 96, 106, 110, 118, 134, 147, 155, 169, 177, 185, 189, 191, 192, 198, 203, 221, 223, 232, 234, 241, 243, 244, 254, 267, 270, 292, 302, 322, 362, 373, 390, 390, 393, 393, 399, 400, 412, 425, 440, 472, 475, 480, 482, 494, 508, 509, 514, 534, 535, 545, 555, 560, 576, 632, 633, 743, 746, 758, 776, 927, 939, 940, 954, 956, 970, 971, 972, 994, 996, 1006, 1021, 1028, 1036, 1037, 1043, 1091, 1092], "L": [55, 55, 64, 64, 87, 87, 106, 106, 122, 122, 128, 128, 149, 149, 160, 160, 171, 171, 191, 191, 199, 199, 215, 215, 227, 227, 246, 246, 259, 259, 278, 278, 303, 303, 334, 334, 381, 381, 387, 387, 397, 397, 408, 408, 432, 432, 472, 472, 481, 481, 495, 495, 523, 523, 532, 532, 558, 558, 560, 560, 633, 633, 745, 745, 765, 765, 930, 930, 943, 943, 966, 966, 978, 978, 988, 988, 1021, 1021, 1033, 1033, 1039, 1039, 1090, 1090], "A": [59, 59, 59, 59, 68, 68, 113, 113, 113, 113, 122, 122, 148, 148, 148, 148, 166, 166, 201, 201, 201, 201, 223, 223, 223, 223, 251, 251, 298, 298, 305, 305, 305, 305, 326, 326, 382, 382, 382, 382, 401, 401, 401, 401, 410, 410, 452, 452, 452, 452, 517, 517, 519, 519, 519, 519, 566, 566, 569, 569, 633, 633, 753, 753, 753, 753, 932, 932, 932, 932, 971, 971, 983, 983, 983, 983, 1026, 1026, 1026, 1026, 1031, 1031, 1117, 1117]}, "dispersion_cm-1": {"(ζ, 0, 0)": {"ζ = 0": [0, 0, 0, 63, 67, 76, 76, 112, 118, 118, 130, 138, 138, 150, 155, 158, 184, 185, 192, 192, 203, 203, 226, 226, 227, 235, 248, 249, 260, 263, 288, 289, 317, 321, 327, 334, 383, 383, 390, 392, 396, 396, 397, 397, 399, 425, 441, 465, 467, 490, 502, 502, 508, 526, 531, 531, 555, 565, 567, 577, 631, 635, 750, 753, 755, 783, 924, 936, 953, 953, 957, 968, 972, 973, 978, 995, 995, 1020, 1025, 1025, 1028, 1045, 1096, 1124], "ζ = 1/4*": [41, 49, 57, 70, 71, 71, 86, 113, 114, 115, 123, 125, 137, 152, 159, 163, 176, 181, 184, 196, 210, 214, 219, 222, 229, 236, 245, 247, 251, 260, 279, 282, 299, 308, 321, 356, 376, 385, 386, 392, 396, 398, 403, 416, 417, 419, 455, 463, 471, 494, 507, 507, 508, 516, 530, 531, 551, 560, 563, 578, 631, 632, 750, 750, 754, 779, 926, 938, 946, 954, 955, 970, 970, 972, 985, 995, 1000, 1020, 1027, 1030, 1037, 1041, 1094, 1108], "ζ = 1/2": [34, 60, 65, 65, 74, 78, 91, 96, 106, 110, 118, 134, 147, 155, 169, 177, 185, 189, 191, 192, 198, 203, 221, 223, 232, 234, 241, 243, 244, 254, 267, 270, 292, 302, 322, 362, 373, 390, 390, 393, 393, 399, 400, 412, 425, 440, 472, 475, 480, 482, 494, 508, 509, 514, 534, 535, 545, 555, 560, 576, 632, 633, 743, 746, 758, 776, 927, 939, 940, 954, 956, 970, 971, 972, 994, 996, 1006, 1021, 1028, 1036, 1037, 1043, 1091, 1092]}, "(ζ, ζ, 0)": {"ζ = 0": [0, 0, 0, 63, 67, 76, 76, 112, 118, 118, 130, 138, 138, 150, 155, 158, 184, 185, 192, 192, 203, 203, 226, 226, 227, 235, 248, 249, 260, 263, 288, 289, 317, 321, 327, 334, 383, 383, 390, 392, 396, 396, 397, 397, 399, 425, 441, 465, 467, 490, 502, 502, 508, 526, 531, 531, 555, 565, 567, 577, 631, 635, 750, 753, 755, 783, 924, 936, 953, 953, 957, 968, 972, 973, 978, 995, 995, 1020, 1025, 1025, 1028, 1045, 1096, 1124], "ζ = 1/3*": [32, 56, 65, 70, 82, 88, 91, 91, 104, 107, 125, 138, 142, 159, 159, 166, 187, 188, 194, 196, 212, 213, 213, 221, 226, 226, 239, 242, 248, 265, 266, 267, 283, 308, 309, 372, 374, 386, 386, 387, 393, 403, 404, 410, 440, 450, 454, 474, 478, 490, 494, 501, 503, 521, 533, 534, 554, 554, 559, 570, 628, 639, 742, 750, 755, 772, 921, 932, 950, 952, 958, 968, 971, 971, 998, 1000, 1005, 1017, 1029, 1036, 1040, 1055, 1079, 1088], "ζ = 1/2": [34, 60, 65, 65, 74, 78, 91, 96, 106, 110, 118, 134, 147, 155, 169, 177, 185, 189, 191, 192, 198, 203, 221, 223, 232, 234, 241, 243, 244, 254, 267, 270, 292, 302, 322, 362, 373, 390, 390, 393, 393, 399, 400, 412, 425, 440, 472, 475, 480, 482, 494, 508, 509, 514, 534, 535, 545, 555, 560, 576, 632, 633, 743, 746, 758, 776, 927, 939, 940, 954, 956, 970, 971, 972, 994, 996, 1006, 1021, 1028, 1036, 1037, 1043, 1091, 1092]}, "(0, 0, ζ)": {"ζ = 0": [0, 0, 0, 67, 75, 76, 76, 112, 112, 118, 118, 138, 138, 151, 155, 155, 184, 185, 192, 192, 203, 203, 226, 226, 227, 227, 248, 260, 263, 288, 288, 314, 317, 321, 321, 334, 383, 383, 390, 390, 396, 396, 396, 397, 397, 425, 441, 441, 467, 467, 502, 502, 508, 526, 531, 531, 559, 565, 567, 577, 631, 635, 750, 750, 755, 755, 924, 924, 953, 953, 957, 957, 968, 972, 995, 995, 1020, 1025, 1025, 1028, 1028, 1045, 1107, 1124], "ζ = 1/4*": [31, 31, 54, 68, 73, 73, 81, 109, 109, 124, 124, 137, 137, 150, 150, 155, 165, 179, 200, 200, 202, 202, 221, 221, 227, 227, 245, 259, 278, 293, 293, 310, 316, 316, 320, 332, 382, 382, 385, 385, 399, 399, 400, 400, 400, 421, 444, 444, 462, 462, 508, 508, 511, 524, 528, 528, 563, 565, 566, 575, 631, 634, 751, 751, 755, 755, 926, 926, 942, 942, 969, 970, 970, 972, 991, 991, 1023, 1025, 1025, 1027, 1027, 1040, 1110, 1122], "ζ = 1/2": [59, 59, 59, 59, 68, 68, 113, 113, 113, 113, 122, 122, 148, 148, 148, 148, 166, 166, 201, 201, 201, 201, 223, 223, 223, 223, 251, 251, 298, 298, 305, 305, 305, 305, 326, 326, 382, 382, 382, 382, 401, 401, 401, 401, 410, 410, 452, 452, 452, 452, 517, 517, 519, 519, 519, 519, 566, 566, 569, 569, 633, 633, 753, 753, 753, 753, 932, 932, 932, 932, 971, 971, 983, 983, 983, 983, 1026, 1026, 1026, 1026, 1031, 1031, 1117, 1117]}}, "density_of_states": {"bin_width_cm-1": 100, "percent_of_modes": [8, 16, 15, 11, 11, 11, 2, 5, 0, 12, 9, 1]}, "mean_frequency_cm-1": 477, "mean_frequency_by_element_cm-1": {"Ba": 85, "Sn": 219, "Si": 597, "O": 509}, "debye_temperature_of_the_mean_frequency_K": 915, "widest_gap_cm-1": 138, "branch_groups": [{"branches": 60, "range_cm-1": [0, 578], "kinetic_energy_percent": {"O": 64, "Si": 16}}, {"branches": 2, "range_cm-1": [628, 639], "kinetic_energy_percent": {"O": 50, "Si": 48}}, {"branches": 4, "range_cm-1": [742, 783], "kinetic_energy_percent": {"Si": 57, "O": 42}}, {"branches": 16, "range_cm-1": [921, 1055], "kinetic_energy_percent": {"O": 72, "Si": 28}}, {"branches": 2, "range_cm-1": [1079, 1124], "kinetic_energy_percent": {"O": 66, "Si": 34}}], "zero_point_energy_meV_per_atom": 88.7, "vibrational_free_energy_meV_per_atom": {"50 K": 88, "100 K": 87, "200 K": 79, "298 K": 64, "600 K": -12, "1000 K": -164}, "vibrational_entropy_J_per_K_mol_atoms": {"50 K": 1.4, "100 K": 4.6, "200 K": 11.3, "298 K": 17.1, "600 K": 30.5, "1000 K": 42.2}, "isochoric_heat_capacity_J_per_K_mol_atoms": {"50 K": 2.8, "100 K": 6.7, "200 K": 12.6, "298 K": 16.4, "600 K": 21.7, "1000 K": 23.6}, "isochoric_specific_heat_at_298_K_J_per_g_K": 0.474, "mean_on_site_force_constant_N_per_m": {"Ba": 76, "Sn": 473, "Si": 751, "O": 336}, "rms_displacement_along_one_axis_at_298_K_Å": {"Ba": 0.106, "Sn": 0.065, "Si": 0.065, "O": 0.093}, "rms_displacement_along_one_axis_at_0_K_Å": {"Ba": 0.041, "Sn": 0.031, "Si": 0.04, "O": 0.058}, "rms_displacement_by_axis_at_298_K_Å": {"Ba": {"c": 0.131, "perpendicular to c": 0.092}, "Sn": {"c": 0.06, "perpendicular to c": 0.067}, "Si": {"c": 0.069, "perpendicular to c": 0.064}, "O": {"c": 0.102, "perpendicular to c": 0.089}}}, "structure": {"cell": {"a": 6.753, "c": 9.888}, "sites": [["Ba", "2a", 0, 0, 0], ["Sn", "2c", "1/3", "2/3", 0], ["Si", "6k", 0.4479, 0.0503, 0.25], ["O", "6k", 0.4173, 0.2774, 0.25], ["O", "12l", 0.0873, 0.41, 0.1144]], "relaxed_in": "r²SCAN", "starting_structure": "a measured one from the Crystallography Open Database"}, "ground_state": {"method": "r²SCAN", "program": "dft", "energy_above_hull_meV_per_atom": 0, "magnetic_order": "none"}, "notes_on_the_results": {"notes": ["The optical frequencies at Γ are without the shift of the longitudinal modes, which takes none above the highest.", "The zone's boundary is listed only where a wave doubles the cell. The softest mode there has 82% of its kinetic energy on Ba and 14% on O, and moves the atoms mostly along c. Ba moves furthest."]}, "run_times": {"this_property": ["r²SCAN single point (28 atoms, 48 k-points): 39 s on 4 vCPUs (AMD EPYC).", "r²SCAN single point, 71 runs: from 12 s (28 atoms, 48 k-points) to 34 s (56 atoms, 24 k-points) on 16 vCPUs, summing to 28 min.", "r²SCAN DFPT permittivity and Born charges with their ground state (28 atoms, 48 k-points, further k-points of its own for the field's response): 22 s on 16 vCPUs (Intel Xeon).", "phonopy, phonon spectrum and thermal properties from given force constants (28 atoms): 5 s on 4 vCPUs (AMD EPYC).", "phonopy, phonon density of states from given force constants (28 atoms): 3 s on 4 vCPUs (AMD EPYC).", "phonopy, phonon dispersion from given force constants (28 atoms): 2 s on 4 vCPUs (AMD EPYC).", "Together these used 7.7 vCPU-hours."]}}